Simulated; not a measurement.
{"material": "amorphous Al₀.₆P₀.₄O₁.₁₆N₀.₅ on GaN", "family": "amorphous insulators on GaN and silicon carbide", "design": {"channel": "GaN", "host": "Al", "guest": "P", "share": 0.4, "nitrogen": 0.3}, "what": "one periodic stack of amorphous Al₀.₆P₀.₄O₁.₁₆N₀.₅ and GaN(0001), with two interfaces", "formula": "Al29Ga120H18N146O61P19", "method": "Quenched from the melt with the learned potential PET-MAD, and partly relaxed in r²SCAN with the channel's inner planes held. The barriers use this stack's line-up, HSE06 edges for the channel, and dielectric-dependent PBE0 edges for the vibrating glass. The channel is two mirrored halves, whose backs are capped with hydrogen and face each other across a gap.", "check_against_measurements": {"summary": "Barriers for holes were compared with 18 photoemission values from three groups, mostly of simple oxides on GaN. A change of insulator within one group's values was 0.63 eV off, against 1.03 eV for predicting no change, but among the metal oxides alone it was hardly better than predicting no change. Barriers for electrons failed the same check (1.6 eV off, no better than no change), and oxynitrides, the interface's own dipole and the other properties are unchecked.", "properties": {"barrier for holes": {"bar": "missed, with an error in a change of 0.63 eV, where 0.5 was allowed and predicting no change gives 1.03", "least_change_taken_as_resolved": "0.65 eV"}}, "failed": {"barrier for electrons": "an error in a change of 1.63 eV, against a bar of 0.50 and 1.60 for predicting no change"}}, "known_limit": "Against 12 measured cases on GaN and SiC, ten of this method's conduction edges were within about 0.8 eV, as often high as low. MgO's was about 3 eV too low, and that of an oxide of Al and Ti 1.5 eV too high. So a change in the barrier for electrons between insulators was no better than predicting none.", "caveats": ["By our own rule, a cell is partly crystallised if its cations' strongest Bragg peak is over half a perfect crystal's. Glassy ones have 0.15 to 0.4 of it, and some lie between.", "The hybrid's gaps of these glasses can miss those of real films by about 2 eV either way. Silica's is 9.9 eV against a measured 8.9 (Afanas'ev and Stesmans, 2000), and MgO's barriers on GaN are 2.3 eV for holes and 0.1 for electrons, against a measured 1.2 and 2.8 (Supardan and colleagues, 2019)."], "against_photoemission": "This very pair wasn't compared. In the check's Al₂O₃ on GaN, the insulator's conduction edge over the channel's valence edge is 0.13 eV above the median of 3 series of measurements (whose values span 0.8 eV), and the barrier for holes is within 0.1 eV of the median of 2 series of measurements (whose values span 0.8 eV). In the check's Al₀.₆₄Ti₀.₃₆O₁.₆₈ on GaN, the insulator's conduction edge over the channel's valence edge is 1.55 eV above one group's measured value, and the barrier for holes is 0.66 eV above one group's measured value. Nitrogen moves the valence edge, and this design may miss by another amount.", "quench_ps": 13.8, "partly_crystallised": false, "strongest_bragg_peak_of_the_cations": 0.183, "barriers_ev": {"electrons": 3.209, "holes": 0.382}, "r2scan_gap_at_one_k_point_ev": 0.032, "largest_force_left_ev_angstrom": 0.064, "structure_from_learned_potential": {"lattice_angstrom": [[9.567, 5.524, 0.0], [-9.567, 5.524, 0.0], [0.0, 0.0, 47.361]], "sites_fractional": [["Ga", 0.9935, 0.4989, 0.5927], ["Ga", 0.1736, 0.833, 0.5931], ["Ga", 0.9903, 0.9949, 0.5956], ["Ga", 0.1613, 0.3395, 0.5932], ["Ga", 0.329, 0.668, 0.5922], ["Ga", 0.3308, 0.1669, 0.5919], ["Ga", 0.4848, 0.4929, 0.5943], ["Ga", 0.6632, 0.8294, 0.5914], ["Ga", 0.5033, 0.0067, 0.5905], ["Ga", 0.6645, 0.3347, 0.5857], ["Ga", 0.8291, 0.6658, 0.5884], ["Ga", 0.8371, 0.1681, 0.5939], ["N", 0.1621, 0.6645, 0.5788], ["N", 0.3321, 0.001, 0.578], ["N", 0.1588, 0.1657, 0.5821], ["N", 0.3268, 0.5017, 0.5779], ["N", 0.4984, 0.835, 0.5796], ["N", 0.4944, 0.335, 0.5772], ["N", 0.6564, 0.6595, 0.5785], ["N", 0.8295, 0.9958, 0.579], ["N", 0.674, 0.1703, 0.5769], ["N", 0.8309, 0.5026, 0.5765], ["N", 0.0038, 0.8346, 0.5802], ["N", 0.9974, 0.336, 0.5785], ["Ga", 0.166, 0.6661, 0.5378], ["Ga", 0.3329, 0.0001, 0.5373], ["Ga", 0.165, 0.1666, 0.5388], ["Ga", 0.3325, 0.5001, 0.5375], ["Ga", 0.4997, 0.8332, 0.5377], ["Ga", 0.4982, 0.3343, 0.5368], ["Ga", 0.6638, 0.6648, 0.5374], ["Ga", 0.8334, 0.9999, 0.538], ["Ga", 0.6687, 0.1664, 0.5365], ["Ga", 0.8343, 0.5007, 0.536], ["Ga", 0.0021, 0.8348, 0.5381], ["Ga", 0.9996, 0.3337, 0.5378], ["N", 0.0, 0.5, 0.5241], ["N", 0.1667, 0.8333, 0.5241], ["N", 0.0, 0.0, 0.5241], ["N", 0.1667, 0.3333, 0.5241], ["N", 0.3333, 0.6667, 0.5241], ["N", 0.3333, 0.1667, 0.5241], ["N", 0.5, 0.5, 0.5241], ["N", 0.6667, 0.8333, 0.5241], ["N", 0.5, 0.0, 0.5241], ["N", 0.6667, 0.3333, 0.5241], ["N", 0.8333, 0.6667, 0.5241], ["N", 0.8333, 0.1667, 0.5241], ["Ga", 0.0, 0.5, 0.4827], ["Ga", 0.1667, 0.8333, 0.4827], ["Ga", 0.0, 0.0, 0.4827], ["Ga", 0.1667, 0.3333, 0.4827], ["Ga", 0.3333, 0.6667, 0.4827], ["Ga", 0.3333, 0.1667, 0.4827], ["Ga", 0.5, 0.5, 0.4827], ["Ga", 0.6667, 0.8333, 0.4827], ["Ga", 0.5, 0.0, 0.4827], ["Ga", 0.6667, 0.3333, 0.4827], ["Ga", 0.8333, 0.6667, 0.4827], ["Ga", 0.8333, 0.1667, 0.4827], ["N", 0.1667, 0.6667, 0.4692], ["N", 0.3333, 1.0, 0.4692], ["N", 0.1667, 0.1667, 0.4692], ["N", 0.3333, 0.5, 0.4692], ["N", 0.5, 0.8333, 0.4692], ["N", 0.5, 0.3333, 0.4692], ["N", 0.6667, 0.6667, 0.4692], ["N", 0.8333, 1.0, 0.4692], ["N", 0.6667, 0.1667, 0.4692], ["N", 0.8333, 0.5, 0.4692], ["N", 0.0, 0.8333, 0.4692], ["N", 1.0, 0.3333, 0.4692], ["Ga", 0.1667, 0.6667, 0.4279], ["Ga", 0.3333, 1.0, 0.4279], ["Ga", 0.1667, 0.1667, 0.4279], ["Ga", 0.3333, 0.5, 0.4279], ["Ga", 0.5, 0.8333, 0.4279], ["Ga", 0.5, 0.3333, 0.4279], ["Ga", 0.6667, 0.6667, 0.4279], ["Ga", 0.8333, 1.0, 0.4279], ["Ga", 0.6667, 0.1667, 0.4279], ["Ga", 0.8333, 0.5, 0.4279], ["Ga", 0.0, 0.8333, 0.4279], ["Ga", 1.0, 0.3333, 0.4279], ["N", 0.0, 0.5, 0.4144], ["N", 0.1667, 0.8333, 0.4144], ["N", 0.0, 0.0, 0.4144], ["N", 0.1667, 0.3333, 0.4144], ["N", 0.3333, 0.6667, 0.4144], ["N", 0.3333, 0.1667, 0.4144], ["N", 0.5, 0.5, 0.4144], ["N", 0.6667, 0.8333, 0.4144], ["N", 0.5, 0.0, 0.4144], ["N", 0.6667, 0.3333, 0.4144], ["N", 0.8333, 0.6667, 0.4144], ["N", 0.8333, 0.1667, 0.4144], ["Ga", 0.0, 0.5, 0.3731], ["Ga", 0.1667, 0.8333, 0.3731], ["Ga", 0.0, 0.0, 0.3731], ["Ga", 0.1667, 0.3333, 0.3731], ["Ga", 0.3333, 0.6667, 0.3731], ["Ga", 0.3333, 0.1667, 0.3731], ["Ga", 0.5, 0.5, 0.3731], ["Ga", 0.6667, 0.8333, 0.3731], ["Ga", 0.5, 0.0, 0.3731], ["Ga", 0.6667, 0.3333, 0.3731], ["Ga", 0.8333, 0.6667, 0.3731], ["Ga", 0.8333, 0.1667, 0.3731], ["N", 0.1667, 0.6667, 0.3596], ["N", 0.3333, 1.0, 0.3596], ["N", 0.1667, 0.1667, 0.3596], ["N", 0.3333, 0.5, 0.3596], ["N", 0.5, 0.8333, 0.3596], ["N", 0.5, 0.3333, 0.3596], ["N", 0.6667, 0.6667, 0.3596], ["N", 0.8333, 1.0, 0.3596], ["N", 0.6667, 0.1667, 0.3596], ["N", 0.8333, 0.5, 0.3596], ["N", 0.0, 0.8333, 0.3596], ["N", 1.0, 0.3333, 0.3596], ["H", 0.3333, 1.0, 0.338], ["H", 0.1667, 0.1667, 0.338], ["H", 0.3333, 0.5, 0.338], ["H", 0.5, 0.8333, 0.338], ["H", 0.6667, 0.6667, 0.338], ["H", 0.6667, 0.1667, 0.338], ["H", 0.8333, 0.5, 0.338], ["H", 0.0, 0.8333, 0.338], ["H", 1.0, 0.3333, 0.338], ["Ga", 0.0112, 0.5014, 0.0043], ["Ga", 0.1643, 0.8308, 0.002], ["Ga", 0.0089, 0.0039, 0.0004], ["Ga", 0.1812, 0.3369, 0.001], ["Ga", 0.3352, 0.6724, 0.9963], ["Ga", 0.3422, 0.1677, 0.9984], ["Ga", 0.5034, 0.4998, 0.9997], ["Ga", 0.6661, 0.8323, 0.999], ["Ga", 0.5044, 0.0043, 0.0017], ["Ga", 0.6724, 0.3331, 0.0005], ["Ga", 0.8375, 0.6722, 0.9994], ["Ga", 0.8532, 0.1785, 0.9968], ["N", 0.1752, 0.6718, 0.0152], ["N", 0.3339, 0.9992, 0.0134], ["N", 0.177, 0.1683, 0.0139], ["N", 0.3428, 0.511, 0.0132], ["N", 0.5026, 0.8364, 0.0128], ["N", 0.5066, 0.3355, 0.014], ["N", 0.6692, 0.6679, 0.0132], ["N", 0.837, 0.0013, 0.0108], ["N", 0.6783, 0.1678, 0.0132], ["N", 0.8396, 0.5029, 0.0123], ["N", 0.0013, 0.836, 0.0148], ["N", 0.0105, 0.3334, 0.0157], ["Ga", 0.1693, 0.6679, 0.0555], ["Ga", 0.3331, 0.0005, 0.0548], ["Ga", 0.1685, 0.1672, 0.0548], ["Ga", 0.3347, 0.5025, 0.0543], ["Ga", 0.4995, 0.8326, 0.0543], ["Ga", 0.5004, 0.3336, 0.0548], ["Ga", 0.6667, 0.6666, 0.0544], ["Ga", 0.8336, 0.0006, 0.0536], ["Ga", 0.6693, 0.167, 0.0545], ["Ga", 0.8336, 0.5006, 0.0545], ["Ga", 0.9998, 0.8336, 0.0553], ["Ga", 0.0007, 0.3319, 0.0557], ["N", 0.0, 0.5, 0.0684], ["N", 0.1667, 0.8333, 0.0684], ["N", 0.0, 0.0, 0.0684], ["N", 0.1667, 0.3333, 0.0684], ["N", 0.3333, 0.6667, 0.0684], ["N", 0.3333, 0.1667, 0.0684], ["N", 0.5, 0.5, 0.0684], ["N", 0.6667, 0.8333, 0.0684], ["N", 0.5, 0.0, 0.0684], ["N", 0.6667, 0.3333, 0.0684], ["N", 0.8333, 0.6667, 0.0684], ["N", 0.8333, 0.1667, 0.0684], ["Ga", 0.0, 0.5, 0.1097], ["Ga", 0.1667, 0.8333, 0.1097], ["Ga", 0.0, 0.0, 0.1097], ["Ga", 0.1667, 0.3333, 0.1097], ["Ga", 0.3333, 0.6667, 0.1097], ["Ga", 0.3333, 0.1667, 0.1097], ["Ga", 0.5, 0.5, 0.1097], ["Ga", 0.6667, 0.8333, 0.1097], ["Ga", 0.5, 0.0, 0.1097], ["Ga", 0.6667, 0.3333, 0.1097], ["Ga", 0.8333, 0.6667, 0.1097], ["Ga", 0.8333, 0.1667, 0.1097], ["N", 0.1667, 0.6667, 0.1232], ["N", 0.3333, 1.0, 0.1232], ["N", 0.1667, 0.1667, 0.1232], ["N", 0.3333, 0.5, 0.1232], ["N", 0.5, 0.8333, 0.1232], ["N", 0.5, 0.3333, 0.1232], ["N", 0.6667, 0.6667, 0.1232], ["N", 0.8333, 1.0, 0.1232], ["N", 0.6667, 0.1667, 0.1232], ["N", 0.8333, 0.5, 0.1232], ["N", 0.0, 0.8333, 0.1232], ["N", 1.0, 0.3333, 0.1232], ["Ga", 0.1667, 0.6667, 0.1645], ["Ga", 0.3333, 1.0, 0.1645], ["Ga", 0.1667, 0.1667, 0.1645], ["Ga", 0.3333, 0.5, 0.1645], ["Ga", 0.5, 0.8333, 0.1645], ["Ga", 0.5, 0.3333, 0.1645], ["Ga", 0.6667, 0.6667, 0.1645], ["Ga", 0.8333, 1.0, 0.1645], ["Ga", 0.6667, 0.1667, 0.1645], ["Ga", 0.8333, 0.5, 0.1645], ["Ga", 0.0, 0.8333, 0.1645], ["Ga", 1.0, 0.3333, 0.1645], ["N", 0.0, 0.5, 0.178], ["N", 0.1667, 0.8333, 0.178], ["N", 0.0, 0.0, 0.178], ["N", 0.1667, 0.3333, 0.178], ["N", 0.3333, 0.6667, 0.178], ["N", 0.3333, 0.1667, 0.178], ["N", 0.5, 0.5, 0.178], ["N", 0.6667, 0.8333, 0.178], ["N", 0.5, 0.0, 0.178], ["N", 0.6667, 0.3333, 0.178], ["N", 0.8333, 0.6667, 0.178], ["N", 0.8333, 0.1667, 0.178], ["Ga", 0.0, 0.5, 0.2194], ["Ga", 0.1667, 0.8333, 0.2194], ["Ga", 0.0, 0.0, 0.2194], ["Ga", 0.1667, 0.3333, 0.2194], ["Ga", 0.3333, 0.6667, 0.2194], ["Ga", 0.3333, 0.1667, 0.2194], ["Ga", 0.5, 0.5, 0.2194], ["Ga", 0.6667, 0.8333, 0.2194], ["Ga", 0.5, 0.0, 0.2194], ["Ga", 0.6667, 0.3333, 0.2194], ["Ga", 0.8333, 0.6667, 0.2194], ["Ga", 0.8333, 0.1667, 0.2194], ["N", 0.1667, 0.6667, 0.2329], ["N", 0.3333, 1.0, 0.2329], ["N", 0.1667, 0.1667, 0.2329], ["N", 0.3333, 0.5, 0.2329], ["N", 0.5, 0.8333, 0.2329], ["N", 0.5, 0.3333, 0.2329], ["N", 0.6667, 0.6667, 0.2329], ["N", 0.8333, 1.0, 0.2329], ["N", 0.6667, 0.1667, 0.2329], ["N", 0.8333, 0.5, 0.2329], ["N", 0.0, 0.8333, 0.2329], ["N", 1.0, 0.3333, 0.2329], ["H", 0.3333, 1.0, 0.2544], ["H", 0.1667, 0.1667, 0.2544], ["H", 0.3333, 0.5, 0.2544], ["H", 0.5, 0.8333, 0.2544], ["H", 0.6667, 0.6667, 0.2544], ["H", 0.6667, 0.1667, 0.2544], ["H", 0.8333, 0.5, 0.2544], ["H", 0.0, 0.8333, 0.2544], ["H", 1.0, 0.3333, 0.2544], ["Al", 0.6522, 0.6582, 0.9458], ["P", 0.3093, 0.5113, 0.6446], ["O", 0.0834, 0.4963, 0.969], ["O", 0.9544, 0.7047, 0.7072], ["P", 0.2459, 0.2579, 0.8014], ["P", 0.5198, 0.1699, 0.9497], ["Al", 0.3782, 0.0499, 0.7891], ["Al", 0.2563, 0.4623, 0.8527], ["O", 0.7415, 0.4753, 0.677], ["Al", 0.0403, 0.5798, 0.8406], ["Al", 0.5827, 0.3521, 0.6952], ["N", 0.5925, 0.4369, 0.8167], ["Al", 0.4138, 0.8022, 0.7108], ["Al", 0.784, 0.6323, 0.6985], ["O", 0.2474, 0.8385, 0.63], ["O", 0.3344, 0.4248, 0.7393], ["O", 0.4487, 0.5291, 0.8583], ["O", 0.1477, 0.1875, 0.6538], ["O", 0.613, 0.2262, 0.7179], ["O", 0.4565, 0.8237, 0.9052], ["N", 0.2036, 0.7253, 0.8193], ["P", 0.5209, 0.1949, 0.6376], ["P", 0.1953, 0.7236, 0.7833], ["Al", 0.8032, 0.4918, 0.6431], ["Al", 0.0255, 0.2386, 0.6537], ["O", 0.6531, 0.3417, 0.6264], ["O", 0.1524, 0.1744, 0.7226], ["O", 0.6759, 0.7974, 0.6304], ["Al", 0.5576, 0.523, 0.8848], ["O", 0.2078, 0.7371, 0.909], ["P", 0.7093, 0.4467, 0.8381], ["N", 0.3009, 0.4071, 0.8157], ["P", 0.747, 0.7717, 0.8032], ["N", 0.1672, 0.3072, 0.8772], ["O", 0.4893, 0.0175, 0.9615], ["N", 0.7866, 0.9257, 0.7939], ["O", 0.0672, 0.4436, 0.8537], ["O", 0.4204, 0.3413, 0.6868], ["Al", 0.4905, 0.5212, 0.8225], ["N", 0.9294, 0.2263, 0.9589], ["Al", 0.2681, 0.5717, 0.7414], ["O", 0.2755, 0.1536, 0.8685], ["O", 0.9198, 0.0026, 0.9213], ["O", 0.5459, 0.168, 0.9179], ["O", 0.1516, 0.4034, 0.6326], ["Al", 0.8644, 0.5848, 0.7841], ["Al", 0.1119, 0.8166, 0.8878], ["O", 0.2808, 0.6505, 0.774], ["O", 0.9557, 0.461, 0.7098], ["P", 0.181, 0.2899, 0.7414], ["O", 0.3366, 0.7203, 0.9576], ["Al", 0.1452, 0.6196, 0.9387], ["N", 0.2915, 0.8704, 0.868], ["P", 0.6706, 0.1179, 0.7133], ["O", 0.9471, 0.5005, 0.6289], ["Al", 0.7057, 0.2754, 0.7545], ["O", 0.6609, 0.2844, 0.9624], ["O", 0.5861, 0.6814, 0.804], ["P", 0.9745, 0.7299, 0.9445], ["O", 0.0659, 0.0146, 0.9633], ["O", 0.1249, 0.1396, 0.8189], ["O", 0.2351, 0.6984, 0.7218], ["O", 0.976, 0.2681, 0.6872], ["N", 0.3559, 0.2147, 0.789], ["P", 0.0792, 0.3656, 0.9506], ["O", 0.7776, 0.7562, 0.6739], ["O", 0.6989, 0.0936, 0.6828], ["O", 0.6162, 0.7914, 0.9605], ["N", 0.408, 0.4571, 0.6319], ["Al", 0.8511, 0.1101, 0.9291], ["O", 0.0256, 0.8882, 0.8652], ["N", 0.1019, 0.4435, 0.921], ["O", 0.28, 0.8802, 0.7729], ["Al", 0.1401, 0.035, 0.8451], ["P", 0.7984, 0.7854, 0.6427], ["N", 0.7093, 0.5305, 0.8662], ["O", 0.1008, 0.7612, 0.9656], ["O", 0.212, 0.957, 0.8241], ["Al", 0.3255, 0.2802, 0.6547], ["O", 0.6827, 0.2956, 0.8421], ["Al", 0.0284, 0.3494, 0.8875], ["N", 0.2102, 0.3509, 0.9612], ["Al", 0.6144, 0.1115, 0.8362], ["Al", 0.4382, 0.5015, 0.7068], ["O", 0.8565, 0.2148, 0.8991], ["Al", 0.5533, 0.3324, 0.7852], ["P", 0.2733, 0.753, 0.6527], ["O", 0.8915, 0.1612, 0.6293], ["O", 0.5408, 0.1969, 0.6698], ["P", 0.9657, 0.3302, 0.7153], ["N", 0.8695, 0.5501, 0.824], ["O", 0.1421, 0.6658, 0.6699], ["O", 0.4379, 0.6605, 0.7202], ["O", 0.5516, 0.168, 0.7743], ["N", 0.3938, 0.1932, 0.9591], ["N", 0.7243, 0.4342, 0.7655], ["N", 0.5459, 0.0708, 0.6276], ["Al", 0.5485, 0.0106, 0.6622], ["O", 0.3037, 0.6414, 0.8697], ["O", 0.8067, 0.7803, 0.8328], ["P", 0.2993, 0.8854, 0.8336], ["O", 0.007, 0.6593, 0.8696], ["O", 0.5105, 0.4926, 0.9601], ["O", 0.6702, 0.0125, 0.9285], ["O", 0.5565, 0.9745, 0.7243], ["N", 0.4038, 0.8503, 0.6736], ["O", 0.9681, 0.6033, 0.9302], ["P", 0.0567, 0.0106, 0.9308], ["Al", 0.8773, 0.6983, 0.8546], ["N", 0.8331, 0.7028, 0.9598], ["N", 0.1024, 0.3829, 0.735], ["P", 0.2487, 0.2392, 0.8909], ["O", 0.3992, 0.3592, 0.9046], ["O", 0.1541, 0.2558, 0.7737], ["N", 0.0453, 0.861, 0.9215], ["N", 0.8139, 0.2094, 0.7314], ["O", 0.9363, 0.9077, 0.6324], ["N", 0.3786, 0.1841, 0.6302], ["N", 0.3262, 0.6593, 0.6331], ["O", 0.7479, 0.1227, 0.8134], ["O", 0.3112, 0.5031, 0.6768], ["O", 0.8125, 0.7155, 0.7822], ["P", 0.3268, 0.7661, 0.8868], ["Al", 0.5112, 0.8569, 0.9415], ["O", 0.6092, 0.0465, 0.8685], ["P", 0.8386, 0.0829, 0.7954], ["N", 0.4452, 0.992, 0.8198], ["Al", 0.6603, 0.117, 0.9003], ["Al", 0.3533, 0.3285, 0.9438], ["O", 0.6127, 0.5275, 0.7124], ["O", 0.6258, 0.6453, 0.9107], ["Al", 0.0703, 0.646, 0.7062], ["N", 0.188, 0.1502, 0.9194], ["N", 0.0419, 0.6423, 0.7721], ["O", 0.7958, 0.6475, 0.6292]]}, "structure_after_r2scan": {"lattice_angstrom": [[9.567, 5.524, 0.0], [-9.567, 5.524, 0.0], [0.0, 0.0, 47.361]], "sites_fractional": [["Ga", 0.9917, 0.4977, 0.5931], ["Ga", 0.1718, 0.832, 0.5934], ["Ga", 0.9887, 0.9932, 0.5957], ["Ga", 0.1597, 0.3393, 0.5935], ["Ga", 0.3277, 0.6674, 0.5927], ["Ga", 0.3286, 0.1657, 0.5921], ["Ga", 0.4828, 0.4918, 0.5946], ["Ga", 0.6619, 0.8285, 0.5917], ["Ga", 0.5017, 0.0056, 0.5908], ["Ga", 0.6628, 0.3337, 0.586], ["Ga", 0.8278, 0.6649, 0.5886], ["Ga", 0.8355, 0.167, 0.5943], ["N", 0.1608, 0.6636, 0.5791], ["N", 0.3305, 0.9999, 0.5781], ["N", 0.1572, 0.1653, 0.5822], ["N", 0.3255, 0.5016, 0.5781], ["N", 0.4973, 0.8341, 0.5799], ["N", 0.4929, 0.3343, 0.5774], ["N", 0.6555, 0.6588, 0.5787], ["N", 0.8283, 0.995, 0.5792], ["N", 0.6724, 0.1698, 0.5772], ["N", 0.8291, 0.5015, 0.5767], ["N", 0.0022, 0.8334, 0.5803], ["N", 0.996, 0.3351, 0.5786], ["Ga", 0.1658, 0.666, 0.538], ["Ga", 0.3327, 0.9999, 0.5374], ["Ga", 0.1646, 0.1666, 0.5389], ["Ga", 0.3323, 0.5001, 0.5376], ["Ga", 0.4995, 0.8331, 0.5379], ["Ga", 0.4981, 0.3343, 0.5369], ["Ga", 0.6637, 0.6647, 0.5375], ["Ga", 0.8332, 0.9999, 0.5382], ["Ga", 0.6686, 0.1664, 0.5368], ["Ga", 0.8342, 0.5006, 0.5362], ["Ga", 0.0019, 0.8347, 0.5382], ["Ga", 0.9994, 0.3336, 0.538], ["N", 0.0, 0.5, 0.5241], ["N", 0.1667, 0.8333, 0.5241], ["N", 0.0, 0.0, 0.5241], ["N", 0.1667, 0.3333, 0.5241], ["N", 0.3333, 0.6667, 0.5241], ["N", 0.3333, 0.1667, 0.5241], ["N", 0.5, 0.5, 0.5241], ["N", 0.6667, 0.8333, 0.5241], ["N", 0.5, 0.0, 0.5241], ["N", 0.6667, 0.3333, 0.5241], ["N", 0.8333, 0.6667, 0.5241], ["N", 0.8333, 0.1667, 0.5241], ["Ga", 0.0, 0.5, 0.4827], ["Ga", 0.1667, 0.8333, 0.4827], ["Ga", 0.0, 0.0, 0.4827], ["Ga", 0.1667, 0.3333, 0.4827], ["Ga", 0.3333, 0.6667, 0.4827], ["Ga", 0.3333, 0.1667, 0.4827], ["Ga", 0.5, 0.5, 0.4827], ["Ga", 0.6667, 0.8333, 0.4827], ["Ga", 0.5, 0.0, 0.4827], ["Ga", 0.6667, 0.3333, 0.4827], ["Ga", 0.8333, 0.6667, 0.4827], ["Ga", 0.8333, 0.1667, 0.4827], ["N", 0.1667, 0.6667, 0.4692], ["N", 0.3333, 1.0, 0.4692], ["N", 0.1667, 0.1667, 0.4692], ["N", 0.3333, 0.5, 0.4692], ["N", 0.5, 0.8333, 0.4692], ["N", 0.5, 0.3333, 0.4692], ["N", 0.6667, 0.6667, 0.4692], ["N", 0.8333, 1.0, 0.4692], ["N", 0.6667, 0.1667, 0.4692], ["N", 0.8333, 0.5, 0.4692], ["N", 0.0, 0.8333, 0.4692], ["N", 1.0, 0.3333, 0.4692], ["Ga", 0.1667, 0.6667, 0.4279], ["Ga", 0.3333, 1.0, 0.4279], ["Ga", 0.1667, 0.1667, 0.4279], ["Ga", 0.3333, 0.5, 0.4279], ["Ga", 0.5, 0.8333, 0.4279], ["Ga", 0.5, 0.3333, 0.4279], ["Ga", 0.6667, 0.6667, 0.4279], ["Ga", 0.8333, 1.0, 0.4279], ["Ga", 0.6667, 0.1667, 0.4279], ["Ga", 0.8333, 0.5, 0.4279], ["Ga", 0.0, 0.8333, 0.4279], ["Ga", 1.0, 0.3333, 0.4279], ["N", 0.0, 0.5, 0.4144], ["N", 0.1667, 0.8333, 0.4144], ["N", 0.0, 0.0, 0.4144], ["N", 0.1667, 0.3333, 0.4144], ["N", 0.3333, 0.6667, 0.4144], ["N", 0.3333, 0.1667, 0.4144], ["N", 0.5, 0.5, 0.4144], ["N", 0.6667, 0.8333, 0.4144], ["N", 0.5, 0.0, 0.4144], ["N", 0.6667, 0.3333, 0.4144], ["N", 0.8333, 0.6667, 0.4144], ["N", 0.8333, 0.1667, 0.4144], ["Ga", 0.0, 0.5, 0.3731], ["Ga", 0.1667, 0.8333, 0.3731], ["Ga", 0.0, 0.0, 0.3731], ["Ga", 0.1667, 0.3333, 0.3731], ["Ga", 0.3333, 0.6667, 0.3731], ["Ga", 0.3333, 0.1667, 0.3731], ["Ga", 0.5, 0.5, 0.3731], ["Ga", 0.6667, 0.8333, 0.3731], ["Ga", 0.5, 0.0, 0.3731], ["Ga", 0.6667, 0.3333, 0.3731], ["Ga", 0.8333, 0.6667, 0.3731], ["Ga", 0.8333, 0.1667, 0.3731], ["N", 0.1667, 0.6667, 0.3596], ["N", 0.3333, 1.0, 0.3596], ["N", 0.1667, 0.1667, 0.3596], ["N", 0.3333, 0.5, 0.3596], ["N", 0.5, 0.8333, 0.3596], ["N", 0.5, 0.3333, 0.3596], ["N", 0.6667, 0.6667, 0.3596], ["N", 0.8333, 1.0, 0.3596], ["N", 0.6667, 0.1667, 0.3596], ["N", 0.8333, 0.5, 0.3596], ["N", 0.0, 0.8333, 0.3596], ["N", 1.0, 0.3333, 0.3596], ["H", 0.3333, 1.0, 0.338], ["H", 0.1667, 0.1667, 0.338], ["H", 0.3333, 0.5, 0.338], ["H", 0.5, 0.8333, 0.338], ["H", 0.6667, 0.6667, 0.338], ["H", 0.6667, 0.1667, 0.338], ["H", 0.8333, 0.5, 0.338], ["H", 0.0, 0.8333, 0.338], ["H", 1.0, 0.3333, 0.338], ["Ga", 0.0097, 0.4996, 0.0045], ["Ga", 0.1625, 0.8288, 0.0019], ["Ga", 0.0084, 0.0027, 0.0005], ["Ga", 0.18, 0.3363, 0.0013], ["Ga", 0.3344, 0.6716, 0.9969], ["Ga", 0.3411, 0.1657, 0.9984], ["Ga", 0.5024, 0.4982, 0.0001], ["Ga", 0.6649, 0.8306, 0.9994], ["Ga", 0.5032, 0.003, 0.0019], ["Ga", 0.6706, 0.3312, 0.0004], ["Ga", 0.8361, 0.6706, 0.9996], ["Ga", 0.8511, 0.1768, 0.9975], ["N", 0.1738, 0.6703, 0.0152], ["N", 0.3325, 0.9974, 0.0134], ["N", 0.1766, 0.1677, 0.0139], ["N", 0.3418, 0.5098, 0.0133], ["N", 0.5017, 0.8355, 0.013], ["N", 0.5056, 0.3337, 0.0141], ["N", 0.6683, 0.6665, 0.0135], ["N", 0.8365, 0.0002, 0.0109], ["N", 0.677, 0.1665, 0.0134], ["N", 0.8383, 0.5008, 0.0123], ["N", 0.0004, 0.8345, 0.0148], ["N", 0.0095, 0.332, 0.0159], ["Ga", 0.1692, 0.6679, 0.0555], ["Ga", 0.3327, 0.0002, 0.0548], ["Ga", 0.1685, 0.1671, 0.0548], ["Ga", 0.3346, 0.5024, 0.0544], ["Ga", 0.4994, 0.8327, 0.0544], ["Ga", 0.5003, 0.3334, 0.0548], ["Ga", 0.6665, 0.6664, 0.0546], ["Ga", 0.8335, 0.0004, 0.0537], ["Ga", 0.669, 0.1668, 0.0546], ["Ga", 0.8332, 0.5002, 0.0545], ["Ga", 0.9997, 0.8334, 0.0553], ["Ga", 0.0007, 0.3318, 0.0558], ["N", 0.0, 0.5, 0.0684], ["N", 0.1667, 0.8333, 0.0684], ["N", 0.0, 0.0, 0.0684], ["N", 0.1667, 0.3333, 0.0684], ["N", 0.3333, 0.6667, 0.0684], ["N", 0.3333, 0.1667, 0.0684], ["N", 0.5, 0.5, 0.0684], ["N", 0.6667, 0.8333, 0.0684], ["N", 0.5, 0.0, 0.0684], ["N", 0.6667, 0.3333, 0.0684], ["N", 0.8333, 0.6667, 0.0684], ["N", 0.8333, 0.1667, 0.0684], ["Ga", 0.0, 0.5, 0.1097], ["Ga", 0.1667, 0.8333, 0.1097], ["Ga", 0.0, 0.0, 0.1097], ["Ga", 0.1667, 0.3333, 0.1097], ["Ga", 0.3333, 0.6667, 0.1097], ["Ga", 0.3333, 0.1667, 0.1097], ["Ga", 0.5, 0.5, 0.1097], ["Ga", 0.6667, 0.8333, 0.1097], ["Ga", 0.5, 0.0, 0.1097], ["Ga", 0.6667, 0.3333, 0.1097], ["Ga", 0.8333, 0.6667, 0.1097], ["Ga", 0.8333, 0.1667, 0.1097], ["N", 0.1667, 0.6667, 0.1232], ["N", 0.3333, 1.0, 0.1232], ["N", 0.1667, 0.1667, 0.1232], ["N", 0.3333, 0.5, 0.1232], ["N", 0.5, 0.8333, 0.1232], ["N", 0.5, 0.3333, 0.1232], ["N", 0.6667, 0.6667, 0.1232], ["N", 0.8333, 1.0, 0.1232], ["N", 0.6667, 0.1667, 0.1232], ["N", 0.8333, 0.5, 0.1232], ["N", 0.0, 0.8333, 0.1232], ["N", 1.0, 0.3333, 0.1232], ["Ga", 0.1667, 0.6667, 0.1645], ["Ga", 0.3333, 1.0, 0.1645], ["Ga", 0.1667, 0.1667, 0.1645], ["Ga", 0.3333, 0.5, 0.1645], ["Ga", 0.5, 0.8333, 0.1645], ["Ga", 0.5, 0.3333, 0.1645], ["Ga", 0.6667, 0.6667, 0.1645], ["Ga", 0.8333, 1.0, 0.1645], ["Ga", 0.6667, 0.1667, 0.1645], ["Ga", 0.8333, 0.5, 0.1645], ["Ga", 0.0, 0.8333, 0.1645], ["Ga", 1.0, 0.3333, 0.1645], ["N", 0.0, 0.5, 0.178], ["N", 0.1667, 0.8333, 0.178], ["N", 0.0, 0.0, 0.178], ["N", 0.1667, 0.3333, 0.178], ["N", 0.3333, 0.6667, 0.178], ["N", 0.3333, 0.1667, 0.178], ["N", 0.5, 0.5, 0.178], ["N", 0.6667, 0.8333, 0.178], ["N", 0.5, 0.0, 0.178], ["N", 0.6667, 0.3333, 0.178], ["N", 0.8333, 0.6667, 0.178], ["N", 0.8333, 0.1667, 0.178], ["Ga", 0.0, 0.5, 0.2194], ["Ga", 0.1667, 0.8333, 0.2194], ["Ga", 0.0, 0.0, 0.2194], ["Ga", 0.1667, 0.3333, 0.2194], ["Ga", 0.3333, 0.6667, 0.2194], ["Ga", 0.3333, 0.1667, 0.2194], ["Ga", 0.5, 0.5, 0.2194], ["Ga", 0.6667, 0.8333, 0.2194], ["Ga", 0.5, 0.0, 0.2194], ["Ga", 0.6667, 0.3333, 0.2194], ["Ga", 0.8333, 0.6667, 0.2194], ["Ga", 0.8333, 0.1667, 0.2194], ["N", 0.1667, 0.6667, 0.2329], ["N", 0.3333, 1.0, 0.2329], ["N", 0.1667, 0.1667, 0.2329], ["N", 0.3333, 0.5, 0.2329], ["N", 0.5, 0.8333, 0.2329], ["N", 0.5, 0.3333, 0.2329], ["N", 0.6667, 0.6667, 0.2329], ["N", 0.8333, 1.0, 0.2329], ["N", 0.6667, 0.1667, 0.2329], ["N", 0.8333, 0.5, 0.2329], ["N", 0.0, 0.8333, 0.2329], ["N", 1.0, 0.3333, 0.2329], ["H", 0.3333, 1.0, 0.2544], ["H", 0.1667, 0.1667, 0.2544], ["H", 0.3333, 0.5, 0.2544], ["H", 0.5, 0.8333, 0.2544], ["H", 0.6667, 0.6667, 0.2544], ["H", 0.6667, 0.1667, 0.2544], ["H", 0.8333, 0.5, 0.2544], ["H", 0.0, 0.8333, 0.2544], ["H", 1.0, 0.3333, 0.2544], ["Al", 0.6485, 0.6548, 0.9462], ["P", 0.3054, 0.5104, 0.6449], ["O", 0.0817, 0.4925, 0.9693], ["O", 0.9486, 0.7006, 0.7082], ["P", 0.2359, 0.2517, 0.8018], ["P", 0.5179, 0.166, 0.9495], ["Al", 0.3746, 0.0464, 0.7902], ["Al", 0.2514, 0.4598, 0.8536], ["O", 0.7371, 0.4726, 0.6773], ["Al", 0.0344, 0.5747, 0.8409], ["Al", 0.5774, 0.3498, 0.6953], ["N", 0.5787, 0.4162, 0.8196], ["Al", 0.4061, 0.7995, 0.7112], ["Al", 0.7795, 0.6301, 0.6986], ["O", 0.2386, 0.8357, 0.6307], ["O", 0.3267, 0.4199, 0.7394], ["O", 0.4433, 0.5242, 0.8593], ["O", 0.1432, 0.1871, 0.6549], ["O", 0.6058, 0.2236, 0.7184], ["O", 0.4513, 0.8194, 0.9058], ["N", 0.1998, 0.7229, 0.8203], ["P", 0.5165, 0.1938, 0.6375], ["P", 0.1922, 0.7202, 0.7844], ["Al", 0.7994, 0.4898, 0.6434], ["Al", 0.0207, 0.2379, 0.654], ["O", 0.6484, 0.3407, 0.6269], ["O", 0.1416, 0.1666, 0.7238], ["O", 0.6727, 0.7944, 0.6307], ["Al", 0.5509, 0.5184, 0.8857], ["O", 0.2022, 0.7321, 0.9093], ["P", 0.7041, 0.4364, 0.8399], ["N", 0.2913, 0.3986, 0.8172], ["P", 0.7361, 0.7643, 0.8047], ["N", 0.1644, 0.3064, 0.8785], ["O", 0.4879, 0.0147, 0.9617], ["N", 0.7612, 0.9149, 0.7966], ["O", 0.0627, 0.4403, 0.8542], ["O", 0.415, 0.3384, 0.6872], ["Al", 0.4802, 0.5068, 0.8239], ["N", 0.927, 0.2234, 0.9593], ["Al", 0.2611, 0.567, 0.7411], ["O", 0.2727, 0.1534, 0.8683], ["O", 0.9158, 0.9977, 0.9224], ["O", 0.5441, 0.1626, 0.9177], ["O", 0.1483, 0.4021, 0.6331], ["Al", 0.8562, 0.5814, 0.7851], ["Al", 0.1077, 0.8123, 0.888], ["O", 0.268, 0.6396, 0.7748], ["O", 0.9498, 0.4583, 0.7108], ["P", 0.1735, 0.286, 0.7417], ["O", 0.3341, 0.7176, 0.9581], ["Al", 0.1426, 0.6198, 0.9398], ["N", 0.2885, 0.8677, 0.8688], ["P", 0.6629, 0.1137, 0.714], ["O", 0.9416, 0.4953, 0.6293], ["Al", 0.6983, 0.2723, 0.7545], ["O", 0.658, 0.2812, 0.9624], ["O", 0.5766, 0.6633, 0.8048], ["P", 0.9693, 0.7234, 0.9444], ["O", 0.0651, 0.0093, 0.9636], ["O", 0.1158, 0.1307, 0.8189], ["O", 0.2269, 0.6944, 0.7225], ["O", 0.9695, 0.2651, 0.6879], ["N", 0.3506, 0.2111, 0.7904], ["P", 0.0759, 0.3624, 0.9509], ["O", 0.7764, 0.7552, 0.6741], ["O", 0.6902, 0.0883, 0.6837], ["O", 0.6132, 0.788, 0.961], ["N", 0.4043, 0.4563, 0.6322], ["Al", 0.8479, 0.1062, 0.9292], ["O", 0.023, 0.8845, 0.8651], ["N", 0.0959, 0.4399, 0.9213], ["O", 0.2765, 0.8754, 0.774], ["Al", 0.1379, 0.0318, 0.8453], ["P", 0.7961, 0.784, 0.6428], ["N", 0.7044, 0.5256, 0.8673], ["O", 0.0965, 0.7537, 0.9656], ["O", 0.2152, 0.9575, 0.8246], ["Al", 0.3205, 0.2789, 0.655], ["O", 0.6818, 0.2887, 0.8454], ["Al", 0.023, 0.3454, 0.8876], ["N", 0.2071, 0.347, 0.9612], ["Al", 0.618, 0.1057, 0.8364], ["Al", 0.4332, 0.4993, 0.7069], ["O", 0.853, 0.2117, 0.8996], ["Al", 0.5474, 0.3269, 0.7858], ["P", 0.268, 0.7519, 0.6531], ["O", 0.8855, 0.1616, 0.6301], ["O", 0.5349, 0.1934, 0.6699], ["P", 0.9584, 0.3267, 0.7158], ["N", 0.8606, 0.5429, 0.825], ["O", 0.1367, 0.6606, 0.6702], ["O", 0.4308, 0.6576, 0.7207], ["O", 0.544, 0.1641, 0.7744], ["N", 0.392, 0.1897, 0.959], ["N", 0.7179, 0.4302, 0.767], ["N", 0.5403, 0.0687, 0.628], ["Al", 0.5384, 0.014, 0.6633], ["O", 0.299, 0.6374, 0.8704], ["O", 0.7962, 0.7735, 0.8343], ["P", 0.2988, 0.8834, 0.8344], ["O", 0.0011, 0.6544, 0.87], ["O", 0.5074, 0.4896, 0.9606], ["O", 0.6672, 0.0086, 0.9288], ["O", 0.5484, 0.9718, 0.7255], ["N", 0.3955, 0.8508, 0.6745], ["O", 0.9622, 0.596, 0.9305], ["P", 0.0532, 0.0053, 0.9312], ["Al", 0.8725, 0.6948, 0.8549], ["N", 0.8294, 0.6984, 0.96], ["N", 0.0943, 0.3781, 0.7359], ["P", 0.2453, 0.2352, 0.8914], ["O", 0.3955, 0.355, 0.905], ["O", 0.1493, 0.2519, 0.7742], ["N", 0.0406, 0.8552, 0.9217], ["N", 0.8064, 0.2066, 0.7321], ["O", 0.9335, 0.9073, 0.6327], ["N", 0.3742, 0.1839, 0.6305], ["N", 0.3227, 0.6592, 0.6338], ["O", 0.7507, 0.1342, 0.8111], ["O", 0.308, 0.5017, 0.6772], ["O", 0.808, 0.7142, 0.7839], ["P", 0.322, 0.7618, 0.8874], ["Al", 0.5084, 0.8528, 0.9418], ["O", 0.6133, 0.036, 0.8682], ["P", 0.8251, 0.0737, 0.793], ["N", 0.4456, 0.9883, 0.8206], ["Al", 0.6575, 0.1103, 0.8999], ["Al", 0.3527, 0.3256, 0.9441], ["O", 0.6083, 0.5259, 0.7128], ["O", 0.6196, 0.6412, 0.9112], ["Al", 0.0645, 0.6426, 0.7057], ["N", 0.1847, 0.144, 0.9195], ["N", 0.0363, 0.643, 0.7742], ["O", 0.7948, 0.6463, 0.6296]]}, "definitions": "The barrier for holes is the channel's valence edge less the insulator's, and that for electrons is the insulator's conduction edge less the channel's. By our own rule, the glass's valence edge passes over one filled level for every 20 anions, which in oxides usually puts it 0.2 to 0.7 eV under the highest, and with nitrogen can put it further. Its conduction edge passes over up to as many empty levels that are spread over fewer than ten atoms.", "run_times": ["r²SCAN and HSE06 on the channel's crystal (4 atoms): 11 s on 16 vCPUs (Intel Xeon).", "melt, quench and vibrations of the glass with PET-MAD, 6 runs (119 atoms): 1,850 to 2,402 s each on 4 vCPUs (AMD EPYC).", "r²SCAN relaxation of the glass in the DFT code, with no result: 1,349 s on 16 vCPUs (Intel Xeon).", "r²SCAN relaxation of the glass in the DFT code, 5 runs (119 atoms): 199 to 255 s each on 16 vCPUs (AMD EPYC, Intel Xeon).", "levels of the glass in the DFT code, once with HSE06 and twice with dielectric-dependent PBE0, 5 runs (119 atoms): 127 to 495 s each on 16 vCPUs (AMD EPYC, Intel Xeon).", "melt and quench of the insulator on the channel with PET-MAD, 10 runs (303 atoms): 681 to 2,543 s each on 16 vCPUs (AMD EPYC, Intel Xeon).", "r²SCAN relaxation of the stack in the DFT code, 10 runs (393 atoms): 301 to 726 s each on 16 vCPUs (AMD EPYC, Intel Xeon)."]}